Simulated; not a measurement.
{"formula": "Mg2Zn3Ga2", "space_group": "C2/m", "property": "optical response and colour of a metal", "method": {"name": "r²SCAN", "program": "dft", "known_error": "In our tests on 21 metals, its reflectance near 633 nm missed the measured one by 4 percentage points in the median, but by 19 to 28 in copper, TiN and AuAl₂, and in an earlier test by 38 in VN."}, "notes": ["The spectrum is that of independent particles, without local fields or spin–orbit coupling. The free electrons' damping isn't calculated, but taken as 0.1 eV. The transitions between bands are smeared by 0.1 eV, and their lifetimes, which would smooth peaks and dips, are left out.", "A reflectance is a flat surface's at normal incidence, and the colour is that of its mirror reflection in daylight. They and ε are means over polarisations. The film is free-standing and has that mean ε, and the sunlight is AM1.5G. The sphere is far smaller than the wavelength, and a value for a range is a mean over photon energy. The dip is the lowest clear local minimum from 390 to 750 nm, and its place is only rough.", "The lowest plasmon is taken as the first energy at which ε₁ rises through zero with an ε₂ under 2, or under 5 if that zero is sharp. The strongest peak of energy loss can lie far higher. Over 8 eV ε₁ often grazes zero, so the plasmon can be many eV wide, and another zero could have counted. Its energy hasn't been tested against measurement."], "structure": {"cell": {"a": 9.36, "b": 4.114, "c": 6.461, "beta": 100.99}, "sites": [["Mg", "4i", 0.3869, 0, 0.6679], ["Zn", "2a", 0, 0, 0], ["Zn", "4i", 0.2994, 0, 0.1161], ["Ga", "4i", 0.0994, 0, 0.6663]], "relaxed_in": "r²SCAN", "starting_structure": "a calculated one from the Alexandria database"}, "values": {"unscreened_plasma_energy_of_free_electrons_eV": 6.94, "least_unscreened_plasma_energy_over_polarisations_eV": 4.84, "polarisation_of_plasmon_and_onset": "in the direction in which the crystal conducts best", "lowest_plasmon_eV": 12.66, "interband_onset_eV": null, "reflectance_percent": {"450 nm": 78, "550 nm": 68, "633 nm": 67, "650 nm": 67}, "permittivity_at_633_nm": {"ε1": -13, "ε2": 27}, "dip_in_reflectance": {"wavelength_nm": 650, "reflectance_percent": 67}, "interband_ε2": {"0.5 eV": 59, "0.75 eV": 45, "1 eV": 46, "1.25 eV": 52, "1.5 eV": 39, "2 eV": 27, "3 eV": 15, "5 eV": 2.7}, "plasmonic_quality_−ε1/ε2_at_633_nm": 0.48, "colour_CIELAB": {"L*": 87, "a*": 1, "b*": -6, "C*": 6}, "sunlight_absorbed_by_an_opaque_piece_percent": 26, "daylight_through_a_10_nm_film_percent": 13, "width_of_hyperbolic_range_eV": 0.0, "absorption_of_a_small_sphere_in_water_um2_per_um3": {"400 to 700 nm": 6.8, "700 to 1350 nm": 3.0}, "mean_interband_ε2_from_800_to_2500_nm": 47}, "ground_state": {"method": "r²SCAN", "program": "dft", "energy_above_hull_meV_per_atom": 84, "magnetic_order": "none"}, "notes_on_the_results": {"notes": ["The free electrons' plasma energy is 6.94 eV (8.2 at 43° from c, 7.3 along b and 4.8 at 32° from a). The plasmon is given for light polarised in the direction in which the crystal conducts best. With the transitions between bands, the lowest plasmon lies at 12.66 eV, where that polarisation's ε₁ rises through zero and ε₂, with the free electrons' part, is 0.33.", "For light polarised in the direction in which the crystal conducts best, the ε₂ of the transitions between bands is already over 1 at 0.3 eV, the lowest energy that is looked at, so no onset is given. A clear window, in which it stays under 1 just above the plasmon, is looked for only where the plasmon lies under 5 eV.", "At 633 nm, by axis, ε is −40 + 27i at 40° from c, −1.4 + 31i at 29° from a and 1.5 + 25i along b. Depending on the polarisation, the reflectance runs from 56 to 85%, a contrast of 29 points.", "The absorption of a small sphere of it in water has no strong, clear peak between 0.5 and 5 eV, but rises to 74 μm² per μm³ by 5 eV. The sphere's plasmon needs ε₁ near −3.5 and a small ε₂.", "From 1.91 eV to 2.41 eV, ε₁ is negative for one polarisation and positive for another, and that is the widest of several such stretches. But to count as hyperbolic it has to be larger in size than ε₂ in both, and no such range is 0.05 eV wide. Within that stretch it comes nearest at 2.32 eV, where ε is −31 + 18i at 36° from c and 7.1 + 35i along b."]}, "run_times": {"this_property": ["r²SCAN single point with independent-particle optics (7 atoms, 576 k-points, 80 bands, k·p interpolation between the k-points): 1.9 min on 4 vCPUs (AMD EPYC)."]}}